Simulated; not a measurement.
{"formula": "CaMg3Pt2", "space_group": "C2/m", "property": "relaxed structure and formation energy", "method": {"name": "r²SCAN", "program": "our DFT code", "known_error": "On alloys and other crystals with few anions or none in our tests, it missed measured formation enthalpies by 0.05 eV per atom and volumes by 1.5% on average. Its competing phases and elements may have used any of our builds. Put on one zero, their energies agreed within 0.13 meV per atom in nine of ten, but about one magnetic run in fifty ended in another state."}, "notes": ["A learned potential took the relaxation's first steps, and DFT finished it. No distortion of lower symmetry was looked for, except any that an order of spins or orbitals brings, so the crystal may be unstable against one.", "The values with spin–orbit coupling rest on a further run, with no atom moved. All the others leave it out. In our tests on six compounds, our DFT code and VASP differed by 0.01 eV per atom on average in the coupling's effect on the formation energy.", "The hull is built from a list of measured and predicted phases of these elements, in the same method. Most of those were relaxed by a learned potential and then loosely by DFT, which in a few left the potential's cell as it was.", "In our tests the cohesive energies of 22 transition metals missed by 0.4 eV per atom on average, and a compound carries its elements' errors in proportion.", "The states at the Fermi level are averaged over about 0.1 eV.", "A label such as Ca1 counts that element's sites, in the structure's order.", "The formation energy is relative to fcc Ca, hcp Mg and fcc Pt.", "Our list of phases has no other structure of this formula, so none was compared."], "structure": {"cell": {"a": 17.481, "b": 4.182, "c": 10.552, "beta": 105.77}, "sites": [["Ca", "2a", 0, 0, 0], ["Ca", "4i", 0.156, 0, 0.7045], ["Mg", "2d", 0, 0.5, 0.5], ["Mg", "4i", 0.0451, 0, 0.3352], ["Mg", "4i", 0.2174, 0, 0.3965], ["Mg", "4i", 0.3231, 0, 0.0339], ["Mg", "4i", 0.3767, 0, 0.7937], ["Pt", "4i", 0.1961, 0, 0.1364], ["Pt", "4i", 0.3631, 0, 0.5396], ["Pt", "4i", 0.4657, 0, 0.2166]], "relaxed_in": "r²SCAN", "before_relaxation": {"source": "a calculated one from the Alexandria database", "space_group": "C2/m", "cell": {"a": 17.616, "b": 4.226, "c": 10.583, "beta": 105.96}, "sites": [["Ca", "2a", 0, 0, 0], ["Ca", "4i", 0.1563, 0, 0.7044], ["Mg", "2d", 0, 0.5, 0.5], ["Mg", "4i", 0.0447, 0, 0.3358], ["Mg", "4i", 0.2169, 0, 0.3967], ["Mg", "4i", 0.3227, 0, 0.0344], ["Mg", "4i", 0.377, 0, 0.7945], ["Pt", "4i", 0.1959, 0, 0.1359], ["Pt", "4i", 0.3629, 0, 0.539], ["Pt", "4i", 0.4655, 0, 0.2159]]}}, "values": {"formation_energy_eV_per_atom": -0.728, "energy_above_hull_meV_per_atom": 77, "cohesive_energy_eV_per_atom": 3.82, "band_gap_eV": 0.0, "states_at_fermi_level_per_eV_per_atom": 0.36, "unenhanced_sommerfeld_coefficient_mJ_per_K2_per_mol_of_atoms": 0.85, "density_g_per_cm3": 6.75, "volume_Å3_per_atom": 20.62, "magnetic_order": "none", "formation_energy_with_spin_orbit_eV_per_atom": -0.696, "band_gap_with_spin_orbit_eV": 0.0, "states_at_fermi_level_with_spin_orbit_per_eV_per_atom": 0.35, "dimensions_of_bonding": 3, "is_polar": false, "nearest_neighbours_Å": {"Mg–Pt": 2.54, "Ca–Pt": 3.25}, "neighbours": {"Ca1": "6 Pt (4 at 3.27 and 2 at 3.34 Å) and 6 Mg (4 at 3.35 and 2 at 3.41 Å)", "Ca2": "6 Pt (2 at 3.25, 2 at 3.26 and 2 at 3.39 Å) and 9 Mg at 3.40 to 3.72 Å", "Mg1": "4 Pt (2 at 2.54 and 2 at 2.89 Å, the nearest two 180° apart), 4 Mg at 2.96 Å and 4 Ca at 3.64 Å", "Mg2": "4 Pt (2 at 2.63 and 2 at 2.75 Å), 5 Mg (1 at 2.90, 2 at 2.96 and 2 at 3.02 Å) and 2 Ca at 3.41 and 3.43 Å", "Mg3 and Mg5": "4 Pt at 2.58 to 2.79 Å, 5 Mg at 2.90 to 3.05 Å and 3 Ca at 3.35 to 3.72 Å", "Mg4": "4 Pt (1 at 2.70 and 3 at 2.72 Å), 3 Mg (1 at 2.93 and 2 at 3.23 Å) and 2 Ca at 3.40 Å", "Pt1": "6 Mg (2 at 2.65, 1 at 2.67 and 3 at 2.72 Å) and 3 Ca (1 at 3.34 and 2 at 3.39 Å)", "Pt2": "7 Mg at 2.54 to 2.75 Å and 2 Ca at 3.26 Å", "Pt3": "5 Mg at 2.63 to 2.89 Å and 4 Ca (2 at 3.25 and 2 at 3.27 Å)"}, "shortest_distances_of_other_pairs_Å": {"Pt–Pt": 3.38}, "lowest_mixture_of_other_formulas": [{"formula": "Mg2Pt", "space_group": "I4/mcm", "share_of_atoms": 0.5, "formation_energy_eV_per_atom": -0.739, "structure_is_from": "the Materials Project"}, {"formula": "CaMgPt", "space_group": "Pnma", "share_of_atoms": 0.5, "formation_energy_eV_per_atom": -0.872, "structure_is_by_analogy": true}], "energy_above_that_mixture_meV_per_atom": 77}, "notes_on_the_results": {"notes": ["No lower state came from starting with parallel spins."]}, "run_times": {"relaxation_and_ground_state": ["The learned potential PET-MAD, first guess at the structure, which DFT may not use (18 atoms): 11 s on 4 vCPUs (Intel Xeon).", "Our DFT code, r²SCAN single point (18 atoms, 36 k-points, spin-polarised): 55 s on 4 vCPUs (Intel Xeon).", "Our DFT code, r²SCAN single point, 4 runs (18 atoms): from 11 s (108 k-points, light settings) to 33 s (288 k-points) on 16 vCPUs (Intel Xeon), summing to 83 s.", "Our DFT code, r²SCAN relaxation (18 atoms, 120 k-points, 4 steps): 21 s on 16 vCPUs (Intel Xeon).", "Our DFT code, r²SCAN single point with band energies (18 atoms, 144 k-points, bands at 204 k-points): 48 s on 16 vCPUs (Intel Xeon).", "Our DFT code, r²SCAN single point with density of states (18 atoms, 60 k-points, 480-point k-mesh for the density of states): 38 s on 16 vCPUs (Intel Xeon).", "Our DFT code, r²SCAN+SOC single point with density of states (18 atoms, 60 k-points, 480-point k-mesh for the density of states): 1.8 min on 16 vCPUs (Intel Xeon).", "Together these used 83 vCPU-minutes."]}}